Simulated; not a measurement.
{"material": "amorphous Ta₇₃Ni₂₇", "nominal_atomic_percent": {"Ni": 27.0, "Ta": 73.0}, "how_its_cells_were_made": "The learned potential PET-MAD-S 1.6 cooled 6 melts of about 100 atoms (starting temperature 2500 to 2800 K) at 19 to 22 K/ps, with its pressure corrected to DFT's, to 45% of their starting temperature, and then to 300 K in a few ps. VASP, in r²SCAN at one k-point, without spin, then relaxed each glass's atoms and volume at 0 K. So fast a quench leaves more disorder than a real glass has, and the composition may really crystallise or unmix.", "cell": "Number 3 of 6. One cell's values scatter about the glass's.", "atoms_in_the_cell": {"Ni": 27, "Ta": 72}, "structure": {"method": "A learned potential's quench, relaxed in r²SCAN by VASP.", "cubic_cell_side_angstrom": 11.727, "positions_angstrom": {"Ni": [[0.67, 0.76, 0.45], [8.0, 7.71, 1.05], [6.75, 9.4, 7.71], [0.37, 6.36, 10.51], [6.65, 3.7, 4.55], [10.44, 2.6, 1.22], [7.54, 10.08, 5.5], [1.86, 2.54, 6.96], [9.53, 7.38, 2.79], [11.57, 6.79, 1.73], [9.47, 8.34, 5.0], [5.77, 3.74, 7.49], [7.66, 4.34, 9.17], [11.21, 10.6, 11.5], [7.14, 7.65, 5.98], [9.62, 1.39, 4.86], [9.33, 4.15, 5.17], [10.08, 6.93, 11.69], [9.99, 4.68, 10.53], [2.04, 6.4, 0.69], [9.98, 6.85, 9.27], [2.94, 4.09, 1.33], [7.57, 5.25, 6.56], [6.68, 0.99, 11.05], [9.67, 6.64, 6.73], [0.02, 8.37, 6.18], [6.1, 2.67, 9.53]], "Ta": [[4.86, 10.25, 3.01], [4.47, 9.94, 8.96], [0.83, 8.54, 0.34], [2.03, 10.6, 10.53], [8.48, 1.81, 9.17], [2.98, 0.05, 7.3], [10.17, 11.26, 9.31], [1.21, 5.32, 3.01], [4.5, 6.17, 0.22], [0.31, 4.36, 6.13], [5.12, 5.35, 5.75], [2.27, 9.91, 4.93], [0.18, 8.51, 3.55], [11.16, 3.27, 3.69], [10.42, 10.63, 4.82], [6.31, 1.22, 1.75], [2.19, 2.31, 11.14], [9.77, 4.46, 7.98], [10.72, 6.18, 4.55], [2.12, 6.77, 5.19], [1.6, 2.16, 2.36], [0.44, 6.52, 7.87], [2.94, 5.24, 7.46], [6.62, 4.6, 1.75], [0.83, 1.07, 5.03], [8.23, 11.38, 3.07], [1.65, 10.61, 2.24], [7.33, 10.8, 9.57], [9.89, 9.58, 1.63], [4.84, 7.95, 4.7], [8.98, 0.31, 0.24], [2.86, 7.63, 9.86], [2.58, 3.66, 4.66], [3.59, 2.79, 8.75], [2.41, 8.83, 7.43], [5.29, 5.39, 9.33], [3.47, 0.63, 4.02], [4.33, 0.56, 10.27], [10.87, 0.54, 2.54], [5.05, 10.47, 6.0], [7.85, 2.7, 6.55], [8.93, 8.88, 10.68], [2.83, 7.99, 2.64], [7.62, 5.91, 11.1], [7.63, 6.99, 8.42], [4.49, 2.28, 6.04], [3.87, 9.33, 0.32], [6.5, 0.91, 4.73], [4.99, 3.23, 11.6], [9.51, 5.09, 1.76], [1.07, 0.88, 9.02], [8.41, 2.56, 2.98], [7.51, 6.04, 3.97], [5.69, 7.73, 1.89], [0.19, 10.78, 7.1], [10.75, 1.85, 7.24], [11.69, 8.82, 9.35], [6.77, 10.19, 0.71], [4.9, 7.58, 7.55], [7.54, 8.82, 3.46], [0.66, 3.82, 8.98], [0.32, 4.34, 0.44], [3.68, 0.47, 1.17], [4.18, 5.6, 3.08], [4.72, 2.89, 3.06], [8.11, 3.13, 11.69], [5.99, 8.11, 10.43], [10.83, 2.06, 10.52], [5.88, 0.76, 7.83], [8.57, 0.0, 6.93], [9.42, 9.07, 7.52], [2.64, 4.93, 10.42]]}}, "density": {"method": "The volume that VASP's r²SCAN gave after the learned potential's quench.", "known_error": "Against 31 measured amorphous metals it was 3% high on average, and its root-mean-square error in a change was 9%.", "g_per_cm3": 15.0}, "resistivity": {"method": "Calculated by the Kubo–Greenwood formula, in r²SCAN without spin, by our plane-wave PAW DFT code, at 500 eV on a shifted 3×3×3 mesh. The formula's delta function is broadened to a half-width of 0.1 eV at 1/e of its height. The conductivity is averaged over the axes. The structure is VASP's relaxed one, with no thermal motion, so the temperature enters only by the Fermi function. Spin–orbit coupling, localisation beyond the cell, and a real sample's impurities, voids and surfaces are left out.", "known_error": "It narrowly missed our bar on 93 measured amorphous metals with under 40% of Mn, Fe and Co. It was about 10% low on average, and the root-mean-square error of the logarithm was 26% (32% among films), against 53% for one constant. By a split made afterwards, the 71 that are based on transition metals give 21% against 28%, with 83% of clearly different pairs in the right order, where our bar is 85%. All ten that measure over 300 µΩ cm came out at 0.4 to 0.7 of that. Only one of the 93 held nitrogen, and none was a boride or phosphide of an early transition metal.", "cautions": ["Some of these results are doubtful; see the notes after them."], "at_300_k_microohm_cm": 147.0, "at_other_broadenings_microohm_cm": {"0.05 eV": 156.0, "0.2 eV": 146.0, "0.4 eV": 143.0}, "notes_on_the_results": {"cautions": ["In this cell, Bragg reflections are stronger than in most of our glasses, and such partial order can lower the resistivity.", "Among the checked alloys that were calculated at 100 to 200 µΩ cm, one constant did as well as this method (22%), so a small difference from another such alloy may not be real."]}}, "density_of_states": {"method": "Our sums over the same levels, in r²SCAN without spin, by our plane-wave PAW DFT code, each broadened by exp(−x²/s²) with s = 0.15 eV, and counting both spins.", "known_error": "It wasn't checked against measurements. A measured Sommerfeld coefficient is larger than the bare one, by the electrons' coupling to vibrations and spins.", "at_the_fermi_level_per_ev_and_atom": 0.84}, "run_times": ["r²SCAN ground state and Kubo–Greenwood sums in our DFT code (99 atoms): 444 s on 16 vCPUs (AMD EPYC)."]}